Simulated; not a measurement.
{"formula": "Sn7GeO16", "space_group": "Immm", "property": "point defect", "of": {"defect": "Cl on O's site", "site": ["O", "8l", 0, 0.1872, 0.3849]}, "method": {"name": "HSE06 supercell at one k-point, with the atoms held where r²SCAN left them after a search in PBEsol, and corrected for its size", "program": "VASP 6.6.1, with our DFT code for the band gap and the permittivities, and pydefect 0.10.1 for the correction", "known_error": "Twenty donors' levels were 0.13 eV from measured ones on average, but the eight deeper than 0.1 eV were 0.3 off and the worst 1.2."}, "notes": ["Charges from +1 to −1 were calculated, in a supercell of 120 atoms whose images lie 12.3 Å apart. There, at one mean-value k-point, away from Γ, VASP relaxed ten defect structures with PBEsol, and then, with r²SCAN, the best at each charge that the defect held. A relaxation stops, often at its first step in the second functional, once it is predicted to gain under 4 meV more in the first or 8 meV in the second, and that gain is counted. One that runs out of steps may have up to 50 meV left. The size correction (after Kumagai and Oba) uses a static permittivity of 9.9 to 13.1 by axis. Of three sites it is on the one that is lowest at a charge of +1, by 0.45 and 0.65 eV in PBEsol. Its other charges were started only there, and on another site its levels may differ. Of the five sites that O has, only three were calculated.", "Only the nearest neighbours are listed, so longer bonds may be left out.", "The remaining notes are on the crystal's structure and ground state.", "The gap of an oxide of Zn, Cd, In or tetravalent Sn in r²SCAN is often half the real one."], "caution": "Some of these results are doubtful; see the notes after them.", "structure": {"cell": {"a": 6.671, "b": 6.682, "c": 12.634}, "sites": [["Sn", "2a", 0, 0, 0], ["Sn", "4i", 0, 0, 0.2544], ["Sn", "4j", 0.5, 0, 0.1233], ["Sn", "4j", 0.5, 0, 0.3765], ["Ge", "2c", 0.5, 0.5, 0], ["O", "4e", 0.3035, 0, 0], ["O", "4f", 0.2051, 0.5, 0], ["O", "8l", 0, 0.1872, 0.3849], ["O", "8l", 0, 0.1944, 0.1268], ["O", "8m", 0.3064, 0, 0.2491]], "relaxed_in": "r²SCAN", "starting_structure": "an ordered model of a disordered alloy, made by putting other elements into a structure from the Materials Project or the Crystallography Open Database and relaxing it with the learned potential PET-OMat"}, "values": {"host_band_gap_eV": 2.84, "stable_charges": [1, 0], "transition_levels": [{"charges": "+1/0", "above_valence_band_eV": 2.81, "below_conduction_band_eV": 0.02, "kind": "shallow donor"}]}, "ground_state": {"method": "r²SCAN", "program": "our DFT code", "energy_above_hull_meV_per_atom": 20, "magnetic_order": "none"}, "notes_on_the_results": {"notes": ["VASP then ran HSE06 on two of the defect's structures and on the perfect cell, with the atoms held. Those are the states that were stable in r²SCAN or might become so, and the hybrid hasn't tested any other charge. The valence-band top is the perfect cell's highest level, moved by r²SCAN's step from its k-point to the true top, and the gap of 2.8 eV is HSE06's by our DFT code. These values leave out spin–orbit coupling, which hardly changes the ground state's gap.", "As the Fermi level rises through the gap, the defect's charge goes from +1 to 0. (+1/0) is shallow: no deeper state of its electron was found, and a hydrogen-like model with a calculated band mass of 0.23 free-electron masses binds it by roughly 0.022 eV. No negative state was found to be stable in the gap.", "Counting from the valence-band top, the study from r²SCAN's energies, in the same gap, has (+1/0) shallow, about 0.022 eV from the conduction-band bottom by a hydrogen-like model.", "At a charge of +1, it has 1 Ge at 2.30 Å, 2 Sn at 2.37 Å and 1 O at 2.67 Å, where O had 1 Ge at 1.92 Å, 2 Sn at 2.08 Å and 1 O at 2.50 Å.", "In HSE06 some of the charge is in a band at a charge of 0, so that state is left out.", "At a charge of −1 the extra electrons spread widely from each of the search's usual starting structures that settled in PBEsol, whose conduction band lies too low. So four distorted starting structures were relaxed again at a k-point where that band lies 1.04 eV higher. None gave a settled structure with those electrons localised in the gap. A DX centre isn't ruled out.", "These further numbers aren't settled. A state at a charge of 0 isn't counted, since some of the charge is in a band. If it is counted, then by HSE06's own states, at +1 and 0, (+1/0) lies 0.47 eV inside the conduction band. The energy of so spread an electron depends on the cell. At its one k-point, the perfect crystal's lowest empty level lies 0.72 eV above the conduction-band bottom, and the electron gains up to 0.09 eV by exchange with itself.", "A shallow level's depth isn't the hybrid's own, since the model takes its mass and permittivity from the study in r²SCAN. HSE06 often makes so wide a gap too narrow, by a few tenths of an eV or, in the widest, by over 2 eV, so levels may lie further from one edge or both than is given, and one just inside the true gap may be missed."]}, "run_times": {"this_property": ["Our DFT code, r²SCAN single point (24 atoms, 32 k-points): 11 s on 4 vCPUs (AMD EPYC).", "Our DFT code, HSE06 single point (24 atoms, 32 k-points): 51 s on 16 vCPUs (AMD EPYC).", "Our DFT code, r²SCAN single point with band energies (24 atoms, 75 k-points, bands at 4 k-points): 14 s on 4 vCPUs (AMD EPYC).", "Our DFT code, r²SCAN DFPT Γ-point phonons, permittivity and Born charges with their ground state (24 atoms, 72 k-points, further k-points of its own for the field's response): 2.2 min on 16 vCPUs (AMD EPYC).", "pydefect, finite-size charge corrections, 10 runs: 2 to 4 s each on 4 vCPUs (AMD EPYC), summing to 30 s.", "Its runs, timed or not, include those on the perfect crystal, and the semilocal search for the defect's structures."]}}